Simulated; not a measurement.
{"molecule": "MoO2(OMe)2", "what": "How dimethoxodioxomolybdenum ionises, takes up an electron and breaks into ions, in the gas", "formula": "C2H6MoO4", "ligands": {"OMe": "methoxo"}, "about": "Each species is calculated as one molecule in vacuum, in its lowest form found. Molecules are chosen to fill series, and some have never been made.", "series": ["The ions of MO2(OMe)2, in the gas", "The ions of MoO2X2, in the gas", "The ions of MoOₙ(OMe)2, in the gas", "The ions of MoO2(OMe)ₙ, in the gas", "Ions by the loss of O from MO2(OMe)2, in the gas", "Ions by the loss of O from MoO2X2, in the gas", "Ions by the loss of O from MoO2(OMe)ₙ, in the gas", "Ions by the loss of OMe from MO2(OMe)2, in the gas", "Ions by the loss of X from MoO2X2, in the gas", "Ions by the loss of OMe from MoOₙ(OMe)2, in the gas"], "method": {"program": "PySCF 2.15.1, with density fitting. Our own code converges most of its orbitals, by direct minimisation, moves the atoms, and does some of its sums in a faster order.", "structures": "Relaxed in ωB97X-D3(BJ) and def2-TZVP (def2-SVP on C and H past 12 atoms), with core potentials beyond Kr, and with diffuse s and p functions for an anion. Differences of its forces gave the harmonic vibrations. Hirshfeld's charges and spins rest on spherical, spin-restricted Hartree–Fock atoms in their ground configurations, with fractional fillings.", "search": "A neutral's shapes, conformers and spins were searched with the learned potential OrbMol-v2, and then with DFT. Each ion was relaxed in its likely spins, first in def2-SVP, from the neutral's structure, from forms that the potential proposed and, with up to 8 atoms, from stretched and bent ones. It's the lowest form that any start reached, even if its bonds changed. Other isomers weren't searched for, and may lie lower.", "energies": "Differences of single points on those structures, with all electrons and scalar relativity (X2C), in x2c-TZVPPall with diffuse s, p and d functions (on H, x2c-TZVPall with a diffuse s). Each electronic state is the lowest found in ωB97X-D3(BJ), and the other methods start from it. Open shells are unrestricted, and so is a singlet where that was found to lower it. The main method is ωB97M-V, whose VV10 term is added after convergence, and B2GP-PLYP is a double hybrid. Each species has the spin that is lowest in ωB97M-V, unless all three other functionals put another lower. PBE0, and r²SCAN more so, tend to spread a hole or an extra electron too widely, which makes such ions too stable. An anion counts only if it holds its electron, in ωB97M-V and at its own structure, since the energy of one that doesn't depends on the basis.", "CCSD(T)": "On BHandHLYP's determinant of the same state, in x2c-QZVPPall with diffuse s to f functions (on H, x2c-TZVPPall with diffuse s and p). The empty orbitals are cut to the natural ones with fillings over about 10⁻⁴, and MP2 adds the rest. The valence is correlated, with the outer core of groups 1 to 12 and the filled d shell of groups 13 and 14. It isn't extrapolated to a complete basis.", "shared_terms": "Every method's value includes the same spin–orbit shift, from two-component X2C with Boettger's screening, in a split-valence basis, with 30% exact and 70% non-collinear Slater exchange, whose spin part is scaled where a transition metal's spin would otherwise change. In tests that scaling itself lowered a state by up to 0.14 eV (2% of an ionisation energy), and which states had it isn't recorded. The shift can also miss much of a degenerate level's lowering, which matters most in small radicals of heavy metals. Adiabatic values and thresholds are for 0 K, with the same unscaled zero-point energies. Vertical ones have none. An affinity is positive where the anion lies below the neutral.", "neutrals_whose_search_was_refined_in_PBE0-D3(BJ)_in_dft": ["MoO2(OMe)2", "MoO2(OMe)", "OCH3"]}, "checks_against_measurements": ["On 24 measured vertical ionisation energies of transition metals' compounds (d⁰ and d¹⁰ halides and oxides, metallocenes and two carbonyls), ωB97M-V is off by a mean of 0.22 eV (2.3%), which passes the limit of 5% that was set beforehand, as do its trends. It had no case like this one, so this counts as unchecked.", "On 23 measured adiabatic ionisation energies of transition metals' compounds (small oxides, carbonyls, Cp compounds and three monofluorides), ωB97M-V is off by a mean of 0.22 eV (2.9%), which passes the limit of 5% that was set beforehand, as do its trends. It had no case like this one, so this counts as unchecked.", "On 36 measured adiabatic electron affinities of transition metals' compounds (mostly oxides and carbonyls, with only two halides), ωB97M-V is off by a mean of 0.20 eV (9.8%), which passes the limit of 12% that was set beforehand, as do its trends. It had no case like this one, so this counts as unchecked.", "On 14 measured vertical detachment energies (two thirds of them of metal halides' closed-shell anions), ωB97M-V is off by a mean of 0.13 eV (2.7%), but that is too few to judge. It gave no value for 1 more. Its mean signed error is -2.0%, and its largest is 0.22 eV. Its differences between related molecules are 17% off, and 5 of the 5 that are clearly not zero have the right sign. The other methods' mean errors are PBE0-D3(BJ) 11.1% on 14, r²SCAN-D4 15.0% on 14, B2GP-PLYP-D3(BJ) 5.4% on 14, CCSD(T) 1.2% on 14.", "On 16 measured thresholds of dissociative ionisation (of halomethanes, three hydrides and three carbonyls), ωB97M-V is off by a mean of 0.25 eV (2.1%), which passes the limit of 3% that was set beforehand, as do its trends. It had no case like this one, so this counts as unchecked.", "Vertical affinities and the other thresholds have no check of their own."], "check_of_the_search": "120 of these molecules, of up to 25 atoms, were drawn at random and calculated again from other starts, with twice the search. Of 63 main-group ones, 59 kept their ionisation energies and adiabatic affinity within 0.05 eV (about 0.5% of an ionisation energy), and in 1 a value changed by over 0.2 eV or only one search found the ion. Of 57 with a transition metal, 54 kept their ionisation energies and adiabatic affinity within 0.05 eV (about 0.5% of an ionisation energy), and in none a value changed by over 0.2 eV or only one search found the ion.", "check_in_a_second_code": "Psi4 1.11 repeated ωB97M-V's single points for 56 small molecules drawn at random, from its own first guess and with no search for the electronic state. Of 99 adiabatic ionisation energies and affinities, 88 agree within 0.02 eV (about 0.2% of an ionisation energy, or 1% of an affinity), and 9 differ by over 0.1 eV. In 8 of those Psi4's total energies are the higher, as they would be if it stopped in a higher state. The median difference is 0.3 meV. ", "doubts": ["Some of these results are doubtful; see the notes after them."], "ionisation": {"vertical_ionisation_energy": {"eV": {"ωB97M-V": 10.91, "PBE0-D3(BJ)": 10.52, "r²SCAN-D4": 10.17, "B2GP-PLYP-D3(BJ)": 10.84, "CCSD(T)": 10.87}, "agreement": "They agree on its sign, and span 0.74 eV (7% of ωB97M-V's).", "of_which_eV": {"spin–orbit": 0.0}}, "adiabatic_ionisation_energy": {"eV": {"ωB97M-V": 10.18, "PBE0-D3(BJ)": 10.03, "r²SCAN-D4": 9.96, "B2GP-PLYP-D3(BJ)": 10.3, "CCSD(T)": 10.3}, "agreement": "They agree on its sign, and span 0.34 eV (3% of ωB97M-V's).", "of_which_eV": {"zero-point": -0.02, "spin–orbit": 0.0}}, "the_ion's_relaxation_from_the_neutral's_structure_in_ωB97M-V_eV": -0.71, "the_orbital_that_is_emptied_in_ωB97M-V": {"percent_on": {"O 2p": 79, "H 1s": 13, "C 2p": 7}, "rms_radius_Å": 2.2, "without_that_electron_it_is_a": "doublet"}}, "attachment": {"vertical_electron_affinity": {"eV": {"ωB97M-V": 0.15, "PBE0-D3(BJ)": 0.11, "r²SCAN-D4": 0.08, "B2GP-PLYP-D3(BJ)": -0.36, "CCSD(T)": -0.17}, "agreement": "They disagree on its sign, and span 0.51 eV (340% of ωB97M-V's).", "of_which_eV": {"spin–orbit": 0.01}}, "adiabatic_electron_affinity": {"eV": {"ωB97M-V": 1.47, "PBE0-D3(BJ)": 1.31, "r²SCAN-D4": 1.15, "B2GP-PLYP-D3(BJ)": 1.09, "CCSD(T)": 1.29}, "agreement": "They agree on its sign, and span 0.38 eV (26% of ωB97M-V's).", "of_which_eV": {"zero-point": 0.06, "spin–orbit": 0.0}}, "anion's_vertical_detachment_energy": {"eV": {"ωB97M-V": 2.43, "PBE0-D3(BJ)": 2.25, "r²SCAN-D4": 1.95, "B2GP-PLYP-D3(BJ)": 1.84, "CCSD(T)": 2.1}, "agreement": "They agree on its sign, and span 0.59 eV (24% of ωB97M-V's).", "of_which_eV": {"spin–orbit": 0.0}}, "the_ion's_relaxation_from_the_neutral's_structure_in_ωB97M-V_eV": -1.27, "the_extra_electron's_orbital_in_the_relaxed_anion_in_ωB97M-V": {"percent_on": {"Mo 4d": 64, "O 2p": 24, "beyond the free atoms' filled and partly filled shells": 5}, "rms_radius_Å": 1.5, "without_that_electron_it_is_a": "singlet"}}, "breaking": {"a_threshold_is": "The least energy that an electron has to bring, for two parts at rest in their lowest forms. An ion can appear later than that, since no barrier or rate of breaking is calculated, and attachment happens only at the molecule's resonances, which aren't calculated either. A negative threshold means that the step gives out energy. To break a bond into neutrals or an ion pair, an electron usually has to excite the molecule first, which can take several eV more than the energy given. Only the breaks that are listed were calculated, and another, such as one within a ligand or the loss of H2 or HX, may need less.", "breaks": [{"parts": [{"species": "MoO(OMe)2", "name": "dimethoxooxomolybdenum", "spins": {"MoO(OMe)2": "singlet", "MoO(OMe)2⁺": "doublet", "MoO(OMe)2⁻": "doublet"}, "in_ωB97M-V_eV": {"adiabatic ionisation energy": 7.31, "adiabatic electron affinity": 1.06}}, {"species": "O", "name": "oxygen atom", "spins": {"O": "triplet", "O⁺": "quartet", "O⁻": "doublet"}, "in_ωB97M-V_eV": {"adiabatic ionisation energy": 13.79, "adiabatic electron affinity": 1.47}}], "thresholds": [{"bond dissociation energy at 0 K": "MoO2(OMe)2 → MoO(OMe)2 + O", "eV": {"ωB97M-V": 6.31, "PBE0-D3(BJ)": 6.56, "r²SCAN-D4": 7.05, "B2GP-PLYP-D3(BJ)": 6.8, "CCSD(T)": 6.6}, "agreement": "They agree on its sign, and span 0.74 eV (12% of ωB97M-V's).", "of_which_eV": {"zero-point": -0.12, "spin–orbit": -0.01}}, {"dissociative ionisation": "e⁻ + MoO2(OMe)2 → MoO(OMe)2⁺ + O + 2 e⁻", "eV": {"ωB97M-V": 13.62, "PBE0-D3(BJ)": 13.59, "r²SCAN-D4": 13.88, "B2GP-PLYP-D3(BJ)": 13.82, "CCSD(T)": 13.79}, "agreement": "They agree on its sign, and span 0.29 eV (2% of ωB97M-V's).", "of_which_eV": {"zero-point": -0.09, "spin–orbit": 0.0}, "dissociation_energy_of_MoO2(OMe)2⁺_into_these_in_ωB97M-V_eV": 3.45}, {"dissociative ionisation": "e⁻ + MoO2(OMe)2 → MoO(OMe)2 + O⁺ + 2 e⁻", "eV": {"ωB97M-V": 20.09, "PBE0-D3(BJ)": 20.39, "r²SCAN-D4": 20.74, "B2GP-PLYP-D3(BJ)": 20.45, "CCSD(T)": 20.11}, "agreement": "They agree on its sign, and span 0.65 eV (3% of ωB97M-V's).", "of_which_eV": {"zero-point": -0.12, "spin–orbit": -0.01}, "dissociation_energy_of_MoO2(OMe)2⁺_into_these_in_ωB97M-V_eV": 9.92}, {"dissociative attachment": "e⁻ + MoO2(OMe)2 → MoO(OMe)2⁻ + O", "eV": {"ωB97M-V": 5.25, "PBE0-D3(BJ)": 5.49, "r²SCAN-D4": 6.01, "B2GP-PLYP-D3(BJ)": 5.89, "CCSD(T)": 5.59}, "agreement": "They agree on its sign, and span 0.76 eV (14% of ωB97M-V's).", "of_which_eV": {"zero-point": -0.18, "spin–orbit": 0.0}, "dissociation_energy_of_MoO2(OMe)2⁻_into_these_in_ωB97M-V_eV": 6.72}, {"dissociative attachment": "e⁻ + MoO2(OMe)2 → MoO(OMe)2 + O⁻", "eV": {"ωB97M-V": 4.84, "PBE0-D3(BJ)": 5.19, "r²SCAN-D4": 5.56, "B2GP-PLYP-D3(BJ)": 5.43, "CCSD(T)": 5.21}, "agreement": "They agree on its sign, and span 0.72 eV (15% of ωB97M-V's).", "of_which_eV": {"zero-point": -0.12, "spin–orbit": -0.01}, "dissociation_energy_of_MoO2(OMe)2⁻_into_these_in_ωB97M-V_eV": 6.31}, {"ion pair": "e⁻ + MoO2(OMe)2 → MoO(OMe)2⁺ + O⁻ + e⁻", "eV": {"ωB97M-V": 12.15, "PBE0-D3(BJ)": 12.23, "r²SCAN-D4": 12.4, "B2GP-PLYP-D3(BJ)": 12.44, "CCSD(T)": 12.4}, "agreement": "They agree on its sign, and span 0.29 eV (2% of ωB97M-V's).", "of_which_eV": {"zero-point": -0.09, "spin–orbit": 0.0}}]}, {"parts": [{"species": "MoO2(OMe)", "name": "methoxodioxomolybdenum", "spins": {"MoO2(OMe)": "doublet", "MoO2(OMe)⁺": "singlet", "MoO2(OMe)⁻": "singlet"}, "in_ωB97M-V_eV": {"adiabatic ionisation energy": 8.7, "adiabatic electron affinity": 1.91}}, {"species": "OCH3", "name": "methoxy radical", "spins": {"OCH3": "doublet", "OCH3⁺": "singlet", "OCH3⁻": "singlet"}, "in_ωB97M-V_eV": {"adiabatic ionisation energy, to OCH3⁺ (rearranged)": 7.17, "adiabatic electron affinity": 1.46}, "notes": ["OCH3⁺ has 1 stretched or broken C–H bond (1.89 Å) and 1 new O–H contact at a bonding distance (0.98 Å).", "In the search's def2-SVP, the lowest form with the neutral's bonds is a triplet 3.5 eV higher, which may not be a minimum."]}], "thresholds": [{"bond dissociation energy at 0 K": "MoO2(OMe)2 → MoO2(OMe) + OCH3", "eV": {"ωB97M-V": 4.02, "PBE0-D3(BJ)": 4.01, "r²SCAN-D4": 4.12, "B2GP-PLYP-D3(BJ)": 4.29, "CCSD(T)": 4.2}, "agreement": "They agree on its sign, and span 0.28 eV (7% of ωB97M-V's).", "of_which_eV": {"zero-point": -0.16, "spin–orbit": 0.0}}, {"dissociative ionisation": "e⁻ + MoO2(OMe)2 → MoO2(OMe)⁺ + OCH3 + 2 e⁻", "eV": {"ωB97M-V": 12.72, "PBE0-D3(BJ)": 12.62, "r²SCAN-D4": 12.59, "B2GP-PLYP-D3(BJ)": 12.59, "CCSD(T)": 12.74}, "agreement": "They agree on its sign, and span 0.15 eV (1% of ωB97M-V's).", "of_which_eV": {"zero-point": -0.14, "spin–orbit": 0.0}, "dissociation_energy_of_MoO2(OMe)2⁺_into_these_in_ωB97M-V_eV": 2.54}, {"dissociative ionisation": "e⁻ + MoO2(OMe)2 → MoO2(OMe) + OCH3⁺ (rearranged) + 2 e⁻", "eV": {"ωB97M-V": 11.19, "PBE0-D3(BJ)": 11.38, "r²SCAN-D4": 11.56, "B2GP-PLYP-D3(BJ)": 11.46, "CCSD(T)": 11.35}, "agreement": "They agree on its sign, and span 0.37 eV (3% of ωB97M-V's).", "of_which_eV": {"zero-point": -0.05, "spin–orbit": 0.0}, "dissociation_energy_of_MoO2(OMe)2⁺_into_these_in_ωB97M-V_eV": 1.02}, {"dissociative attachment": "e⁻ + MoO2(OMe)2 → MoO2(OMe)⁻ + OCH3", "eV": {"ωB97M-V": 2.11, "PBE0-D3(BJ)": 2.33, "r²SCAN-D4": 2.55, "B2GP-PLYP-D3(BJ)": 2.59, "CCSD(T)": 2.34}, "agreement": "They agree on its sign, and span 0.48 eV (23% of ωB97M-V's).", "of_which_eV": {"zero-point": -0.2, "spin–orbit": -0.01}, "dissociation_energy_of_MoO2(OMe)2⁻_into_these_in_ωB97M-V_eV": 3.59}, {"dissociative attachment": "e⁻ + MoO2(OMe)2 → MoO2(OMe) + OCH3⁻", "eV": {"ωB97M-V": 2.56, "PBE0-D3(BJ)": 2.64, "r²SCAN-D4": 2.73, "B2GP-PLYP-D3(BJ)": 2.79, "CCSD(T)": 2.66}, "agreement": "They agree on its sign, and span 0.23 eV (9% of ωB97M-V's).", "of_which_eV": {"zero-point": -0.19, "spin–orbit": 0.0}, "dissociation_energy_of_MoO2(OMe)2⁻_into_these_in_ωB97M-V_eV": 4.03}, {"ion pair": "e⁻ + MoO2(OMe)2 → MoO2(OMe)⁻ + OCH3⁺ (rearranged) + e⁻", "eV": {"ωB97M-V": 9.29, "PBE0-D3(BJ)": 9.7, "r²SCAN-D4": 9.99, "B2GP-PLYP-D3(BJ)": 9.76, "CCSD(T)": 9.48}, "agreement": "They agree on its sign, and span 0.70 eV (8% of ωB97M-V's).", "of_which_eV": {"zero-point": -0.09, "spin–orbit": -0.01}}]}], "notes": ["In ωB97M-V the lowest dissociative ionisation here is e⁻ + MoO2(OMe)2 → MoO2(OMe) + OCH3⁺ (rearranged) + 2 e⁻, at 11.19 eV. It's the lowest in the other methods too.", "Of the thresholds given, the lowest whose ion keeps its own bonds is e⁻ + MoO2(OMe)2 → MoO2(OMe)⁺ + OCH3 + 2 e⁻, at 12.72 eV.", "In ωB97M-V the lowest dissociative attachment here is e⁻ + MoO2(OMe)2 → MoO2(OMe)⁻ + OCH3, at 2.11 eV. It's the lowest in the other methods too."]}, "structures": [{"species": "MoO2(OMe)2", "spin": "singlet", "in_ωB97X-D3(BJ)": {"parts": [{"part": "Mo", "count": 1, "Hirshfeld_charge_e": 1.0}, {"part": "O", "count": 2, "distances_Å": {"Mo–O": 1.677}, "Hirshfeld_charge_e": -0.37}, {"part": "OMe", "count": 2, "distances_Å": {"Mo–O": 1.855}, "Hirshfeld_charge_e": -0.13}], "angles_degrees": {"O–Mo–O": [109, 110]}, "zero_point_energy_eV": 2.472, "atoms_Å": "Mo 0.000 0.000 0.000; O -0.445 1.464 -0.686; O -1.174 -0.500 1.088; C 0.267 -1.154 -2.760; O 0.177 -1.262 -1.347; H -0.431 -1.872 -3.218; H 0.012 -0.135 -3.096; H 1.293 -1.396 -3.081; C 2.057 -0.229 2.179; O 1.608 0.201 0.902; H 2.822 -1.010 2.052; H 1.222 -0.630 2.777; H 2.503 0.628 2.707"}}, {"species": "MoO2(OMe)2⁺", "spin": "doublet", "⟨S²⟩_in_ωB97M-V": 0.77, "starts_relaxed": {"by the learned potential": 28, "by DFT": 2}, "in_ωB97X-D3(BJ)": {"parts": [{"part": "Mo", "count": 1, "Hirshfeld_charge_e": 1.15, "Hirshfeld_spin": -0.06}, {"part": "O", "count": 1, "distances_Å": {"Mo–O": 1.851}, "Hirshfeld_charge_e": -0.11, "Hirshfeld_spin": 0.91}, {"part": "O", "count": 1, "distances_Å": {"Mo–O": 1.645}, "Hirshfeld_charge_e": -0.2, "Hirshfeld_spin": 0.15}, {"part": "OMe", "count": 2, "distances_Å": {"Mo–O": 1.78}, "Hirshfeld_charge_e": 0.08, "Hirshfeld_spin": 0.0}], "angles_degrees": {"O–Mo–O": [103, 110, 111]}, "zero_point_energy_eV": 2.453, "atoms_Å": "Mo 0.000 0.000 0.000; O -1.125 1.463 0.142; O -0.920 -1.238 0.571; C 0.314 -1.100 -2.883; O 0.453 -0.281 -1.699; H -0.335 -1.957 -2.655; H -0.128 -0.467 -3.664; H 1.320 -1.428 -3.174; C 2.186 -0.111 2.203; O 1.450 0.233 1.005; H 3.188 -0.431 1.888; H 1.657 -0.915 2.732; H 2.245 0.797 2.819"}}, {"species": "MoO2(OMe)2⁻", "spin": "doublet", "⟨S²⟩_in_ωB97M-V": 0.75, "starts_relaxed": {"by the learned potential": 28, "by DFT": 3}, "in_ωB97X-D3(BJ)": {"parts": [{"part": "Mo", "count": 1, "Hirshfeld_charge_e": 0.76, "Hirshfeld_spin": 0.8}, {"part": "O", "count": 2, "distances_Å": {"Mo–O": 1.72}, "Hirshfeld_charge_e": -0.52, "Hirshfeld_spin": 0.03}, {"part": "OMe", "count": 1, "distances_Å": {"Mo–O": 1.965}, "Hirshfeld_charge_e": -0.34, "Hirshfeld_spin": 0.07}, {"part": "OMe", "count": 1, "distances_Å": {"Mo–O": 1.961}, "Hirshfeld_charge_e": -0.39, "Hirshfeld_spin": 0.07}], "angles_degrees": {"O–Mo–O": [90, 110, 113, 117]}, "zero_point_energy_eV": 2.413, "atoms_Å": "Mo 0.000 0.000 0.000; O -0.155 1.640 -0.495; O -1.450 -0.902 0.207; C 0.876 -1.121 -2.541; O 1.232 -0.951 -1.199; H -0.080 -1.672 -2.653; H 0.763 -0.151 -3.068; H 1.661 -1.700 -3.069; C 2.452 -0.946 1.513; O 1.251 -0.231 1.492; H 2.759 -1.278 0.504; H 2.364 -1.849 2.154; H 3.267 -0.322 1.934"}}], "notes_on_the_results": {"doubts": ["ωB97M-V is 0.38 eV from CCSD(T) for e⁻ + MoO2(OMe)2 → MoO(OMe)2 + O⁻, so the main value is unsure.", "CCSD(T) is unsure, since its triples move it by 0.72 eV for e⁻ + MoO2(OMe)2 → MoO(OMe)2⁻ + O (and over 0.6 eV for 2 more thresholds).", "The methods disagree on the spin of MoO(OMe)2: the triplet is lower in PBE0-D3(BJ) and r²SCAN-D4, by up to 0.10 eV. The relaxed MoO(OMe)2 is taken as the singlet in every method.", "In the reference determinant of B2GP-PLYP-D3(BJ), MoO2(OMe)2⁺ at the neutral's structure is a mixture of spins (⟨S²⟩ is 0.91, against 0.75 for a pure doublet), which makes B2GP-PLYP-D3(BJ) less sure."]}, "run_times": ["ωB97X-D3(BJ) relaxations of a neutral species, with its vibrations, and its single points in four functionals and with spin–orbit coupling, and its ions at that structure, its Hartree–Fock orbitals and its dipole in small fields, in PySCF, 2 runs (12 to 13 atoms): 949 to 1,524 s each on 8 vCPUs (AMD EPYC, Intel Xeon).", "CCSD(T) in a quadruple-zeta basis, in PySCF, 6 runs (13 atoms): 840 to 7,475 s each on 32 vCPUs (AMD EPYC, Intel Xeon).", "search over the ions' shapes, conformers and spins, with the learned potential OrbMol-v2, 4 runs (5 to 13 atoms): 34 to 57 s each on 4 vCPUs (AMD EPYC, Intel Xeon).", "ωB97X-D3(BJ) relaxations of a cation, with its vibrations, and its single points in four functionals and with spin–orbit coupling, in PySCF, 2 runs (12 to 13 atoms): 902 to 934 s each on 8 vCPUs (AMD EPYC).", "ωB97X-D3(BJ) relaxations of an anion, with its vibrations, and its single points in four functionals and with spin–orbit coupling, in PySCF, 2 runs (12 to 13 atoms): 1,174 to 2,028 s each on 8 vCPUs (AMD EPYC).", "search over shapes, conformers and spins, with the learned potential OrbMol-v2 (12 atoms): 58 s on 4 vCPUs (Intel Xeon).", "CCSD(T) in a quadruple-zeta basis, in PySCF, 12 runs (8 to 12 atoms): 205 to 5,462 s each on 16 vCPUs (AMD EPYC, Intel Xeon).", "ωB97X-D3(BJ) relaxations of a neutral species, with its vibrations, and its single points in four functionals and with spin–orbit coupling, and its ions at that structure, its Hartree–Fock orbitals and its dipole in small fields, in PySCF, 3 runs (1 to 8 atoms): 36 to 964 s each on 4 vCPUs (AMD EPYC).", "CCSD(T) in a quadruple-zeta basis, in PySCF, 6 runs (1 to 5 atoms): 5 to 30 s each on 4 vCPUs (AMD EPYC).", "ωB97X-D3(BJ) relaxations of a cation, with its vibrations, and its single points in four functionals and with spin–orbit coupling, in PySCF, 3 runs (1 to 8 atoms): 7 to 537 s each on 4 vCPUs (AMD EPYC).", "ωB97X-D3(BJ) relaxations of an anion, with its vibrations, and its single points in four functionals and with spin–orbit coupling, in PySCF, 3 runs (1 to 8 atoms): 10 to 1,656 s each on 4 vCPUs (AMD EPYC)."]}